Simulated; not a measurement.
{"formula": "Ba2DyWO6", "space_group": "C2/m", "property": "magnetic ground state among collinear orders", "method": {"name": "r²SCAN+U (U = 3 eV on W)", "program": "our DFT code", "known_error": "On oxides and halides with a U in our tests, it told rightly whether a magnet has a net moment or is an antiferromagnet in 158 of 184, missed measured ordered moments by 0.3 μB on average, and gave an order to 10 of 11 that really have none. Its competing phases and elements may have used any of our builds. Put on one zero, their energies agreed within 0.13 meV per atom in nine of ten, but about one magnetic run in fifty ended in another state."}, "notes": ["The moments are spins alone, and a site's is that within a sphere whose radius is about 0.4 of its atom's shortest bond. That holds only a third to three quarters of a 4d or 5d ion's spin.", "The values with spin–orbit coupling rest on a further run, with no atom moved and the spins started along c. All the others leave it out. That run, and the one without it on the same k-points, are VASP's in r²SCAN+U, since our DFT code can't add it with our PAW files that hold 4f electrons in the core. VASP's hold them there too.", "Dy is calculated as trivalent, with its 4f electrons held in the core, so their moment and levels are left out. Its PAW file is pslibrary's, regenerated with an added f projector that was set by agreement with VASP.", "VASP's runs for spin–orbit coupling didn't start from the ground state's filling of the orbitals, and with a U they may have ended in others.", "The gap in r²SCAN+U may be too narrow, but a U on Mo or W can also open a gap in a crystal that is really a metal.", "The ground state's values with spin–orbit coupling are our DFT code's without it, plus the changes that VASP finds in r²SCAN+U, since our DFT code can't add it with our PAW files that hold 4f electrons in the core.", "The magnetic orders were compared without spin–orbit coupling, which is strong on W, and can change which is lowest.", "A U can give moments to a compound with one d electron that really has none, as it does the metal SrVO₃, and VO₂, whose ions really pair."], "caution": "Some of these results are doubtful; see the notes after them.", "values": {"magnetic_order_without_4f_moments": "antiferromagnetic", "kind_of_order_is_decided_in_this_method": true, "net_moment_without_4f_moments_μB_per_formula_unit": 0.0, "site_moments_without_4f_moments_μB": {"W": [0.42, -0.42]}, "with_spin_orbit": {"sizes_of_spin_moments_without_4f_moments_μB": {"W": 0.38}}, "without_it_on_the_same_k_points": {"sizes_of_spin_moments_without_4f_moments_μB": {"W": 0.42}}, "list_of_orders": [{"order": "the ground state's order (spins opposed in all of the W–W pairs at 5.90 Å, 1/3 at 5.95 Å and all at 6.00 Å)", "energy_meV_per_magnetic_atom": -20}, {"order": "spins opposed in half of the W–W pairs at 5.90 Å, half at 5.95 Å and all at 6.00 Å", "energy_meV_per_magnetic_atom": -19.6}, {"order": "spins opposed in none of the W–W pairs at 5.90 Å, 2/3 at 5.95 Å and all at 6.00 Å", "energy_meV_per_magnetic_atom": -19.1}, {"order": "spins opposed in all of the W–W pairs at 5.90 Å, 1/3 at 5.95 Å and half at 6.00 Å", "energy_meV_per_magnetic_atom": -10.3}, {"order": "parallel spins", "energy_meV_per_magnetic_atom": 0}]}, "structure": {"cell": {"a": 8.302, "b": 8.503, "c": 5.92, "beta": 134.34}, "sites": [["Ba", "4g", 0, 0.2513, 0], ["Dy", "2c", 0, 0, 0.5], ["W", "2d", 0, 0.5, 0.5], ["O", "4h", 0, 0.2624, 0.5], ["O", "4i", 0.2486, 0, 0.4573], ["O", "4i", 0.2837, 0, 0.025]], "relaxed_in": "r²SCAN+U (U = 3 eV on W)", "starting_structure": "a calculated one from the Alexandria database"}, "ground_state": {"method": "r²SCAN+U", "program": "our DFT code", "energy_above_hull_meV_per_atom": 0}, "notes_on_the_results": {"notes": ["By their coarse meshes of k-points, the list's energies can be several meV off.", "The lowest calculated mixture of competing phases rests on the fitted energy of W, with which that metal's compounds are usually off by 0.1 eV for each of its atoms, and seldom by over 0.3. Alloys and other metal-rich compounds of W are left out in r²SCAN+U, and one of them might lower the mixture.", "Spins are opposed in all of the W–W pairs at 5.92 Å and in 1/3 at 5.94 Å. The spins form alternating (001) layers, 4.2 Å apart.", "This is the lowest state found from eight collinear starts. The list's distances and energies, per W, are from rougher runs with fewer k-points, on the structure relaxed from parallel spins. With the two compared states relaxed and with the full k-points, this state lies 22 meV per W below parallel spins. The list leaves out further states, from −10.2 up.", "The electrons with a U may settle in several states, and this is the lowest that a search found in this cell."]}}